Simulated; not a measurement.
{"formula": "NiF2", "space_group": "P4_2/mnm", "property": "electric field gradients and quadrupole couplings", "method": {"name": "r²SCAN+U (U = 2.4 eV on Ni)", "program": "our DFT code", "known_error": "In our tests on 74 crystals, none a known magnet or with a U, 83 quadrupole couplings lay typically 10% from the measured ones, but small ones can be far off, and in four salts with nearly degenerate d orbitals Fe's Mössbauer splittings were mostly 1.6 to 3 times too large."}, "notes": ["The gradients are for atoms at rest. Vzz is the tensor's principal value of largest size. A coupling is the size of eQVzz/h, for the isotope's tabulated quadrupole moment Q (Stone, IAEA, INDC(NDS)-0833, 2021).", "The gradient at Ni is less sure than the known error says. In our repeats of gradients over 0.3 × 10²¹ V/m² that passed our other checks, our DFT code's and VASP's sizes differed by over a quarter at 17 of 48 sites of Ni and 12 of 44 of Ir, against 4% of all others.", "The gradients are those of the magnetic state, whose order, uneven filling of the orbitals or slight distortion can give a site a gradient or an asymmetry that the structure's symmetry forbids. Where it makes a site's atoms differ, the largest is given. An NQR line leaves out the hyperfine field of that order, which would split it.", "The remaining notes are on the crystal's structure and ground state.", "In our tests on five chlorides and bromides, the gap in r²SCAN with a U was up to 1.5 eV too narrow. We have tested no fluoride, whose gap may be several eV too narrow.", "r²SCAN+U can choose the wrong magnetic order, or give one to a crystal that really has none."], "structure": {"cell": {"a": 4.66, "c": 3.084}, "sites": [["Ni", "2a", 0, 0, 0], ["F", "4f", 0.3035, 0.3035, 0]], "relaxed_in": "r²SCAN+U (U = 2.4 eV on Ni)", "starting_structure": "a measured one from the Crystallography Open Database"}, "values": {"sites": {"Ni": {"Vzz_1e21_V_per_m2": -0.97, "asymmetry": 0.02, "Vzz_axis": "at right angles to c (towards a neighbouring F)", "isotope": "61Ni", "quadrupole_coupling_size_MHz": 3.82, "highest_NQR_line_MHz": 1.91}, "F": {"Vzz_1e21_V_per_m2": -9.45, "asymmetry": 0.4}}}, "ground_state": {"method": "r²SCAN+U", "program": "our DFT code", "energy_above_hull_meV_per_atom": 0, "magnetic_order": "antiferromagnetic"}, "notes_on_the_results": {"notes": ["By Löwdin's projections, Ni's d orbitals hold 8.19 electrons, and dxy + dx²−y² − (dxz + dyz)/2 − dz² is −0.01, with z along the axis of Vzz. These counts move charge from anions to cations, so they compare only between sites with like neighbours, and to about 0.03 electron. A positive imbalance makes Vzz more positive, but uneven p orbitals, which aren't counted, often outweigh it."]}, "run_times": {"this_property": ["Our DFT code, r²SCAN+U single point with electric field gradients (6 atoms, 512 k-points, spin-polarised): 13 s on 4 vCPUs (AMD EPYC).", "Our DFT code, r²SCAN+U single point (6 atoms, 512 k-points, spin-polarised): 15 s on 4 vCPUs (AMD EPYC).", "Together these used 1.9 vCPU-minutes."]}}